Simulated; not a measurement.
{"formula": "PtI3", "space_group": "C2/c", "property": "point defect", "of": {"defect": "interstitial H"}, "method": {"name": "r²SCAN+rVV10 supercell at one k-point, searched from several starting structures in PBEsol, corrected for its size, and set against HSE06's band edges", "program": "VASP 6.6.1, with our DFT code for the band edges and the permittivity, and pydefect 0.10.1 for the correction", "known_error": "Hydrogen's levels were 0.07 eV from measured ones on average in eight semiconductors; formation energies were 0.5 eV off for Schottky and Frenkel pairs, nearly all in halides, and a like calculation of neutral oxygen vacancies was 0.8 eV off."}, "notes": ["Charges from +1 to −1 were calculated, in a supercell of 48 atoms whose images lie 11.8 Å apart. There, at one mean-value k-point, away from Γ, VASP relaxed twelve defect structures with PBEsol, and then, with r²SCAN+rVV10, the best at each charge that the defect held. A relaxation stops, often at its first step in the second functional, once it is predicted to gain under 4 meV more in the first or 8 meV in the second, and that gain is counted. One that runs out of steps may have up to 50 meV left. The size correction (after Kumagai and Oba) uses a static permittivity of 10 to 24 by axis, from our DFT code's perturbation theory with r²SCAN. That functional gives this crystal a direct gap of only 0.47 eV, so the permittivity is a rough one, from a coarse k-mesh that avoids the points of high symmetry.", "This method can miss carriers that trap themselves on low-spin Co in its oxides, so it may miss one on Pt here, and a shallow level may in truth be deep.", "H₂ is taken as no richer than at 1000 K and 1 bar, and all else is at 0 K. Steam and hydrogen's other gaseous compounds are counted only as solids at 0 K, so in a crystal that hydrogen reduces easily the true formation energy is higher.", "Only its likeliest places were calculated, so a lower one may have been missed. Only the nearest neighbours are listed, so longer bonds may be left out."], "caution": "The crystal's structure or ground state is in some doubt; see the notes after the results.", "structure": {"cell": {"a": 6.737, "b": 12.034, "c": 13.333, "beta": 100.94}, "sites": [["Pt", "4c", 0.25, 0.25, 0], ["Pt", "4e", 0, 0.595, 0.25], ["I", "8f", 0.1075, 0.246, 0.6208], ["I", "8f", 0.1314, 0.4348, 0.1382], ["I", "8f", 0.1443, 0.0992, 0.1229]], "relaxed_in": "r²SCAN+rVV10", "starting_structure": "a calculated one from the Materials Project"}, "values": {"host_band_gap_eV": 1.0, "stable_charges": [1, 0], "transition_levels": [{"charges": "+1/0", "above_valence_band_eV": 0.98, "below_conduction_band_eV": 0.02, "kind": "shallow donor"}], "formation_energy_with_fermi_level_at_valence_band_top_eV": {"+1": 0.34, "0": 1.32, "-1": 2.8}, "formation_energy_with_fermi_level_in_mid_gap_eV": 0.84, "growth_for_these_energies": {"favours_the_defect": "most", "chemical_potentials_from_elements_at_0_K_eV": {"H": -0.71}, "in_equilibrium_with": ["H₂ gas at 1000 K and 1 bar"]}}, "ground_state": {"method": "r²SCAN+rVV10", "program": "our DFT code", "energy_above_hull_meV_per_atom": 0, "magnetic_order": "none"}, "notes_on_the_results": {"notes": ["Aligned by the mean electrostatic potential, HSE06's valence-band top lies 0.39 eV below r²SCAN+rVV10's, and its conduction-band bottom 0.16 eV above r²SCAN+rVV10's, whose gap is 0.44 eV with the supercell's settings. These values leave out spin–orbit coupling, which narrows the ground state's gap by 0.05 eV. Unless it is said below, a deep level stays put while those edges move, so its depth changes by that edge's shift.", "The level (+1/0) is shallow: no deeper state of its electron was found by a search that began in PBEsol, and a hydrogen-like model with a calculated band mass of 0.37 free-electron masses binds it by roughly 0.02 eV. No negative state was found to be stable in the gap (though the crossing (+1/−1) lies only 0.23 eV inside the conduction band).", "At a charge of +1, it has 2 I at 1.93 Å.", "At a charge of −1 it or the atoms near it can rearrange, but the best such structure that was found misses being stable by 0.48 eV where it comes nearest: it has 1 I at 1.70 Å.", "The remaining notes are on the crystal's structure and ground state.", "The ground state's band edges weren't searched for again with spin–orbit coupling, so its gap with that may be too wide.", "In r²SCAN+rVV10, a gap as narrow as this crystal's is often half the real one, or less."]}, "run_times": {"this_property": ["Our DFT code, r²SCAN single point (16 atoms, 24 k-points): 19 s on 4 vCPUs (AMD EPYC).", "Our DFT code, r²SCAN single point (16 atoms, 80 k-points): 18 s on 16 vCPUs (AMD EPYC).", "Our DFT code, r²SCAN single point with band energies, 2 runs (16 atoms, 50 k-points): 17 s (bands at 30 k-points) and 24 s (bands at 75 k-points) on 16 vCPUs (AMD EPYC).", "Our DFT code, r²SCAN single point with band energies (16 atoms, 45 k-points, bands at 4 k-points): 29 s on 4 vCPUs (Intel Xeon).", "Our DFT code, HSE06 single point with band energies (16 atoms, 30 k-points, bands at 10 k-points): 8.9 min on 32 vCPUs (Intel Xeon).", "Our DFT code, r²SCAN DFPT permittivity and Born charges with their ground state (16 atoms, 24 k-points): 7.6 min on 16 vCPUs (AMD EPYC).", "Our DFT code, r²SCAN DFPT Γ-point phonons with their ground state (16 atoms, 24 k-points): 2.6 min on 16 vCPUs (Intel Xeon).", "pydefect, finite-size charge corrections, 12 runs: 2 s each on 4 vCPUs (AMD EPYC), summing to 24 s.", "Its runs, timed or not, include those on the perfect crystal, and any on an element, but not those behind its hull of competing phases."]}}